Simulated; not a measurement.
{"formula": "Mn2Ge3O8", "space_group": "C2/m", "property": "relaxed structure and formation energy", "method": {"name": "r²SCAN+U (U = 1.7 eV on Mn)", "program": "dft", "known_error": "On oxides and halides with a U in our tests, it missed measured formation enthalpies by 0.03 eV per atom and volumes by 1% on average. Its competing phases and elements may have used any of our builds. Put on one zero, their energies agreed within 0.13 meV per atom in nine of ten, but about one magnetic run in fifty ended in another state."}, "notes": ["A learned potential took the relaxation's first steps, and DFT finished it. No distortion of lower symmetry was looked for, except any that an order of spins or orbitals brings, so the crystal may be unstable against one.", "The hull is built from a list of measured and predicted phases of these elements, in the same method. Most of those were relaxed by a learned potential and then loosely by DFT, which in a few left the potential's cell as it was.", "The energies of the metals with a U, and of O₂, F₂ and Cl₂, each have a shift that is fitted to measured formation enthalpies.", "A label such as Ge1 counts that element's sites, in the structure's order.", "The formation energy is relative to Mn's fitted energy, diamond Ge and O₂'s fitted energy.", "Our list of phases has no other structure of this formula, so none was compared.", "Its gap is called direct or indirect in the zone of the magnetic cell, which is twice as large as the crystal's primitive cell and folds its bands.", "In our tests on oxides of divalent Mn or Ni, the gap in r²SCAN with a U was mostly too narrow, by up to 1.8 eV.", "r²SCAN+U can choose the wrong magnetic order, or give one to a crystal that really has none."], "structure": {"cell": {"a": 10.498, "b": 5.771, "c": 4.881, "beta": 109.36}, "sites": [["Mn", "4i", 0.2809, 0, 0.8461], ["Ge", "2a", 0, 0, 0], ["Ge", "4h", 0, 0.2629, 0.5], ["O", "4i", 0.1007, 0, 0.4046], ["O", "4i", 0.3935, 0, 0.5618], ["O", "8j", 0.1067, 0.2236, 0.8926]], "relaxed_in": "r²SCAN+U (U = 1.7 eV on Mn)", "before_relaxation": {"source": "a calculated one from the Alexandria database", "space_group": "C2/m", "cell": {"a": 10.61, "b": 5.857, "c": 4.953, "beta": 108.92}, "sites": [["Mn", "4i", 0.2807, 0, 0.8483], ["Ge", "2a", 0, 0, 0], ["Ge", "4h", 0, 0.2631, 0.5], ["O", "4i", 0.101, 0, 0.4026], ["O", "4i", 0.3936, 0, 0.5639], ["O", "8j", 0.1076, 0.2234, 0.891]]}}, "values": {"formation_energy_eV_per_atom": -1.974, "energy_above_hull_meV_per_atom": 4, "band_gap_eV": 2.29, "gap_is_direct": true, "least_direct_gap_eV": 2.29, "density_g_per_cm3": 5.43, "volume_Å3_per_atom": 10.73, "magnetic_order": "antiferromagnetic", "kind_of_order_is_decided_in_this_method": true, "net_moment_μB_per_formula_unit": 0.0, "dimensions_of_bonding": 3, "is_polar": false, "nearest_neighbours_Å": {"Ge–O": 1.85, "Mn–O": 2.1}, "neighbours": {"Mn": "6 O at 2.10 to 2.35 Å [MnO₆ trigonal prism]", "Ge1": "6 O (4 at 1.89 and 2 at 1.91 Å) [GeO₆ octahedron, angles 84 to 96°]", "Ge2": "6 O (2 at 1.85, 2 at 1.89 and 2 at 1.99 Å) [GeO₆ octahedron, angles 81 to 97°]", "O1": "3 Ge (1 at 1.91 and 2 at 1.99 Å) and 1 Mn at 2.35 Å", "O2": "2 Ge at 1.85 Å (95° apart) and 1 Mn at 2.10 Å", "O3": "2 Ge at 1.89 Å (99° apart) and 2 Mn at 2.14 and 2.31 Å"}, "shortest_distances_of_other_pairs_Å": {"Ge–Ge": 2.74, "Mn–Ge": 3.25, "Mn–Mn": 3.41}, "lowest_mixture_of_other_formulas": [{"formula": "MnGeO3", "space_group": "R-3", "share_of_atoms": 0.769, "formation_energy_eV_per_atom": -1.996, "structure_is_from": "the Materials Project"}, {"formula": "GeO2", "space_group": "P4_2/mnm", "share_of_atoms": 0.231, "formation_energy_eV_per_atom": -1.917, "structure_is_from": "the Materials Project"}], "energy_above_that_mixture_meV_per_atom": 4}, "notes_on_the_results": {"notes": ["Through its 6 O, Mn shares edges with 2 Mn and 3 Ge, and corners with 7 Ge. Through its 6 O, Ge1 shares edges with 2 Mn and 4 Ge, and corners with 6 Mn. Through its 6 O, Ge2 shares edges with 2 Mn and 4 Ge, and corners with 4 Mn.", "The relaxed crystal is itself among the listed phases, one from Alexandria.", "Occupations of the d shells' natural orbitals, out of 1 for each spin, with U = 1.7 eV on Mn: Mn, majority 1.00 × 3, 0.99 × 2 and minority 0.07 × 2, 0.03 × 3."]}, "run_times": {"relaxation_and_ground_state": ["The learned potential PET-OMat, first guess at the structure, which DFT may not use (13 atoms): 8 s on 4 vCPUs (Intel Xeon).", "r²SCAN+U single point, 9 runs (spin-polarised): from 10 s (13 atoms, 72 k-points) to 31 s (13 atoms, 320 k-points) on 4 vCPUs, summing to 2.2 min.", "r²SCAN+U single point, 7 runs (26 atoms, spin-polarised): from 7 s (36 k-points, light settings) to 23 s (160 k-points) on 16 vCPUs (AMD EPYC), summing to 71 s.", "r²SCAN+U relaxation (13 atoms, 72 k-points, spin-polarised, 6 steps): 24 s on 4 vCPUs (Intel Xeon 6975P-C).", "r²SCAN+U single point with band energies (26 atoms, 160 k-points, bands at 77 k-points, spin-polarised): 4 s on one H100 GPU.", "r²SCAN+U single point with band energies (26 atoms, 160 k-points, bands at 22 k-points, spin-polarised): 24 s on 16 vCPUs (AMD EPYC).", "Together these used 36 vCPU-minutes and 4 s of an H100."]}}